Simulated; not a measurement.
{"formula": "NaPuCl6", "space_group": "Fm-3m", "property": "orbital make-up of the electronic states", "method": {"name": "r²SCAN+U (U = 1 eV on Pu), with Löwdin's projections of the states", "program": "dft", "known_error": "We haven't tested it with a U on an f shell, and without a U another choice of orbitals often changes a share by 10 to 60% of itself, and typically moves a centre by 0.1 eV, or by 0.3 for an early metal's d and 0.7 for a metal's p."}, "notes": ["The DFT code projects the states on free atoms' orbitals, made orthogonal by Löwdin's method, and our own script averages over energy, so counts and shares are approximate.", "A shell's centre is the mean energy of the middle 80% of its filled states, over all its element's atoms, and its marks are the means around their 10% and 90% points. Its count includes its share of the bonds, so a formally empty shell has one too.", "Energies are from the valence-band top, and states are counted down to −12 eV, or −17 for Pu 6d and Cl 3p. A shell may have gaps between its marks, so its centre is a mean and needn't be a level. Weight in a distant band can pull a mark far out, and the centre too.", "The U lowers the filled states of the shell that it acts on and raises the empty ones, so these figures depend on its size.", "In reality the 5f states of Pu are much changed by spin–orbit coupling and by correlation, which are left out, so their figures are only a rough guide.", "The shares of the highest filled and the lowest empty state are means over any states that are degenerate with them. Those within 0.3 eV can differ, since a flatter band nearby can outweigh that state.", "The rest of the states lies in shells that aren't named, such as most elements' outer s, or in no orbital, as between the atoms. Most metals' empty p shells aren't projected on, so their neighbours' counts and shares take in part of that weight.", "The d shell of Pu is wide enough to take in part of the neighbours' states, so its weight in the filled states can be too high.", "The remaining notes are on the crystal's structure and ground state.", "r²SCAN+U can choose the wrong magnetic order, or give one to a crystal that really has none."], "caution": "The crystal's structure or ground state is in some doubt; see the notes after the results.", "values": {"filled_shells": {"Pu 6d": {"electrons_per_atom": 2.4, "centre_eV": null, "lower_mark_eV": null, "upper_mark_eV": -1.6}, "Pu 5f": {"electrons_per_atom": 4.8, "centre_eV": -1.82, "lower_mark_eV": -2.2, "upper_mark_eV": -0.6}, "Cl 3p": {"electrons_per_atom": 5.3, "centre_eV": -1.19, "lower_mark_eV": -2.6, "upper_mark_eV": -0.2}}, "shares_within_0.3_eV_of_the_valence_band_top_percent": {"Cl 3p": 94, "Pu 5f": 5}, "shares_within_0.3_eV_of_the_conduction_band_bottom_percent": {"Pu 5f": 71, "Cl 3p": 27, "the rest": 3}, "shares_of_the_highest_filled_state_percent": {"Cl 3p": 100}, "shares_of_the_lowest_empty_state_percent": {"Pu 5f": 65, "Cl 3p": 30, "the rest": 5}}, "structure": {"cell": {"a": 10.648}, "sites": [["Na", "4a", 0, 0, 0], ["Pu", "4b", 0.5, 0.5, 0.5], ["Cl", "24e", 0.2638, 0, 0]], "relaxed_in": "r²SCAN+U (U = 1 eV on Pu)", "starting_structure": "a calculated one from the Alexandria database"}, "ground_state": {"method": "r²SCAN+U", "program": "dft", "energy_above_hull_meV_per_atom": 111, "magnetic_order": "antiferromagnetic"}, "notes_on_the_results": {"notes": ["Part of Pu 6d lies far down, among the s bands, which pull its lower mark down to −13.6 eV, and can pull its centre too, which comes out at −4.68 eV, so neither is given as a value.", "The remaining notes are on the crystal's structure and ground state.", "The ground state's moments on plutonium are the spins alone, without the orbital moments that spin–orbit coupling brings. The real moments on plutonium, and their order, may be quite different, or they may vanish.", "The spins lie 7.5 Å or more apart and hardly couple, so they would be paramagnetic at all but the lowest temperatures.", "The electrons with a U may settle in several states, and this is the lowest that a search found in this cell."]}, "run_times": {"this_property": ["r²SCAN+U single point with density of states (16 atoms, 48 k-points, 384-point k-mesh for the density of states, spin-polarised): 49 s on 16 vCPUs (Intel Xeon)."]}}